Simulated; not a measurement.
{"formula": "ZrCoRu2B", "space_group": "P4/mmm", "property": "optical response and colour of a metal", "method": {"name": "r²SCAN", "program": "dft", "known_error": "In our tests on 21 metals, its reflectance near 633 nm missed the measured one by 4 percentage points in the median, but by 19 to 28 in copper, TiN and AuAl₂, and in an earlier test by 38 in VN."}, "notes": ["The spectrum is that of independent particles, without local fields or spin–orbit coupling. The free electrons' damping isn't calculated, but taken as 0.1 eV. The transitions between bands are smeared by 0.1 eV, and their lifetimes, which would smooth peaks and dips, are left out.", "A reflectance is a flat surface's at normal incidence, and the colour is that of its mirror reflection in daylight. They and ε are means over polarisations. The film is free-standing and has that mean ε, and the sunlight is AM1.5G. The sphere is far smaller than the wavelength, and a value for a range is a mean over photon energy.", "These are the figures of the magnetic order that is given, and can change much with that order. The plasma energy and colour can be far off if the moments are false.", "The lowest plasmon is taken as the first energy at which ε₁ rises through zero with an ε₂ under 2, or under 5 if that zero is sharp. The strongest peak of energy loss can lie far higher. Over 8 eV ε₁ often grazes zero, so the plasmon can be many eV wide, and another zero could have counted. Its energy hasn't been tested against measurement.", "The remaining notes are on the crystal's structure and ground state.", "r²SCAN puts the magnetic metals Cr, Fe and Co too low in energy beside many of their compounds, so one that has been made can seem unstable, most of all where that element is among its competing phases.", "r²SCAN can give a metal moments that are too large, or that the real one lacks, and can choose the wrong order."], "structure": {"cell": {"a": 4.127, "c": 3.865}, "sites": [["Zr", "1a", 0, 0, 0], ["Co", "1c", 0.5, 0.5, 0], ["Ru", "2e", 0, 0.5, 0.5], ["B", "1d", 0.5, 0.5, 0.5]], "relaxed_in": "r²SCAN", "starting_structure": "a calculated one from the Alexandria database"}, "values": {"unscreened_plasma_energy_of_free_electrons_eV": 3.26, "least_unscreened_plasma_energy_over_polarisations_eV": 3.2, "polarisation_of_plasmon_and_onset": "none, as they are those of the mean ε", "lowest_plasmon_eV": 14.49, "interband_onset_eV": null, "reflectance_percent": {"450 nm": 55, "550 nm": 50, "633 nm": 49, "650 nm": 49}, "permittivity_at_633_nm": {"ε1": 17, "ε2": 19}, "interband_ε2": {"0.5 eV": 30, "0.75 eV": 27, "1 eV": 19, "1.25 eV": 17, "1.5 eV": 17, "2 eV": 19, "3 eV": 29, "5 eV": 12}, "colour_CIELAB": {"L*": 76, "a*": 0, "b*": -5, "C*": 5}, "sunlight_absorbed_by_an_opaque_piece_percent": 49, "daylight_through_a_10_nm_film_percent": 19, "width_of_hyperbolic_range_eV": 0.0, "absorption_of_a_small_sphere_in_water_um2_per_um3": {"400 to 700 nm": 6.7, "700 to 1350 nm": 4.1}, "mean_interband_ε2_from_800_to_2500_nm": 21}, "ground_state": {"method": "r²SCAN", "program": "dft", "energy_above_hull_meV_per_atom": 49, "magnetic_order": "antiferromagnetic"}, "notes_on_the_results": {"notes": ["The free electrons' plasma energy is 3.26 eV (3.2 across c and 3.4 along c). The mean ε₁ first rises through zero at 0.64 eV, but with an ε₂ of 31 that is too damped to count as a plasmon. The lowest zero that is sharp, or has little loss, is the plasmon at 14.49 eV.", "Up to 8 eV, the mean ε₂ of the transitions between bands has a local peak of 30 at 2.9 eV. It is already over 1 at 0.3 eV, the lowest energy that is looked at, so no onset is given. A clear window, in which it stays under 1 just above the plasmon, is looked for only where the plasmon lies under 5 eV.", "At 633 nm, depending on the polarisation, it reflects 47% across c and 51% along c, a contrast of 3 points by the unrounded values.", "The absorption of a small sphere of it in water has no strong, clear peak between 0.5 and 5 eV, but rises to 43 μm² per μm³ by 5 eV. The sphere's plasmon needs ε₁ near −3.5 and a small ε₂.", "From 0.59 eV to 0.85 eV, ε₁ is negative for one polarisation and positive for another, and that is the widest of several such stretches. But to count as hyperbolic it has to be larger in size than ε₂ in both, and no such range is 0.05 eV wide. Within that stretch it comes nearest at 0.61 eV, where ε is −4.9 + 36i across c and 3.2 + 24i along c."]}, "run_times": {"this_property": ["r²SCAN single point with independent-particle optics (10 atoms, 648 k-points, 324-point k-mesh for the optics, 148 bands, k·p interpolation between the k-points, spin-polarised): 3.4 min on 4 vCPUs (AMD EPYC)."]}}